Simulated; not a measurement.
{"title": "The residual resistivity of Ru (hcp) with B between the sites, 3.1 for each 100 of all its sites", "composition, at.%": {"Ru": 97.0, "B": 3.0}, "the perfect crystal": "Ru (hcp), P6_3/mmc (194)", "series": ["The residual resistivity of Ru (hcp) with B between the sites", "The residual resistivity of Ru (hcp) with defects, about 3 for each 100 of all the crystal's sites", "The residual resistivity of conductors with B between the sites, about 3 for each 100 of all the crystal's sites"], "method": "The Kubo–Greenwood formula, summed by our own script on the levels and velocities of plane-wave PAW DFT in VASP 6.6.1, in r²SCAN, PBEsol and LDA, all on structures that PBEsol relaxed at 520 eV on 2×2×2 k-points. Each method has one self-consistent run on each cell, on 8 other inequivalent k-points, at 400 eV, with a Gaussian smearing of 0.1 eV and the PBE PAW datasets B and Ru. The runs have no spin, and no moments were tried. A periodic cell conducts perfectly by itself, so each one's conductivity, as a mean over directions, was summed with an added scattering rate η of 0.1 to 0.5 eV (a Lorentzian's half width), and fitted to 1/(ρ + aη) + cη. The result is the cells' mean ρ, and the extrapolation is our own. The atoms are at rest, so it leaves out phonons, as well as grain boundaries, surfaces, spin–orbit coupling and localisation beyond the cell.", "structures found by": "Three supercells of different shapes each had 192 Ru sites. In each, 6 B atoms were put at random, but at least 2.45 Å apart, on images of one place. That place is the lowest that the learned potential PET-MAD found for a lone one, by relaxing it from 4 holes and points between neighbours. Each cell was shaken and relaxed on PET-MAD, and PBEsol then relaxed its atoms and its cell. The disorder is frozen in, and wasn't annealed. We didn't calculate whether the crystal would hold so much, or would hold it in this form, so a real film may instead have other defects, clusters or a second phase.", "our tests": "We compared about 680 of our results with about 3 defects for each 100 sites, in PBEsol, with the dilute limit by another method and program, which they needn't match exactly. In hosts with ample carriers, about 530 defects with no spin gave a median of 0.99 times that limit, with four fifths between 0.78 and 1.22 times, and all between 0.3 and 2.5. Another 70 weak scatterers, whose limit is under 5 µΩ·cm, gave 0.8 to 2.3 times, and 34 that were run with spin 0.2 to 1.9. In semimetals and other hosts with few carriers, 46 gave 0.1 to 3.3 times. That leaves out the cases that we call unresolved and ten whose guests lay in another place, and no larger amount was compared. The functionals share these errors, so their spread is no bound on them.", "lab check": "This method narrowly passed its lab check on crystals. r²SCAN (or PBEsol, for three with moments) was off by a factor of 1.32 on average, where our limit for passing is 1.35, against the measured residual resistivities of 21 crystals with 2 to 26% of vacancies or solutes. It gave 0.6 to 1.3 times the measured value, but 3.5 times for one nitride whose perfect crystal is unstable. It put in the right order all ten pairs that differ only in amount, and whose measured values differ by over 20%. None had interstitials or exchanged atoms, and none was of NiAl, TiN, Ru, Mo, Rh or Ir.", "results": {"r²SCAN": {"the residual resistivity, in µΩ·cm": 8.1, "the same from each cell alone, µΩ·cm": [7.1, 8.5, 8.6], "the same from η of 0.2 to 0.6 eV, µΩ·cm": 8.6, "the same for the perfect crystal, which should give zero, µΩ·cm": 0.3, "states at the Fermi level, per eV and atom": 0.8, "the perfect crystal's states there": 0.83}, "PBEsol": {"the residual resistivity, in µΩ·cm": 8.0, "the same from each cell alone, µΩ·cm": [7.0, 8.5, 8.6], "the same from η of 0.2 to 0.6 eV, µΩ·cm": 8.6, "the same for the perfect crystal, which should give zero, µΩ·cm": 0.3, "states at the Fermi level, per eV and atom": 0.83, "the perfect crystal's states there": 0.85}, "LDA": {"the residual resistivity, in µΩ·cm": 8.0, "the same from each cell alone, µΩ·cm": [7.0, 8.4, 8.5], "the same from η of 0.2 to 0.6 eV, µΩ·cm": 8.5, "the same for the perfect crystal, which should give zero, µΩ·cm": 0.3, "states at the Fermi level, per eV and atom": 0.83, "the perfect crystal's states there": 0.86}}, "the methods' range, as % of their mean": 1, "the resistivity over the number of defects for each 100 of all the sites, µΩ·cm": {"r²SCAN": 2.6, "PBEsol": 2.6, "LDA": 2.6}, "each element's rough share of the states at the Fermi level within the atoms' spheres, in r²SCAN, %": {"Ru": 100, "B": 0}, "the relaxed cells, in PBEsol": {"density, g/cm³": 12.5, "the perfect crystal's density, g/cm³": 12.7, "swelling over the perfect crystal with as many sites, % by volume (unsure by 0.5 points or more)": 2.0, "a guest's mean number of host atoms within 1.25 times its distance from the second nearest": {"Ru": 6.0}, "the largest principal strain of any cell against the perfect crystal, at equal volumes, % (unsure by up to 2 points)": 0.1, "rms move of the atoms from their sites, Å": 0.06, "shortest and typical distance from an atom of the first element to the nearest of the second, Å": {"B–B": [2.7, 5.07], "B–Ru": [1.99, 2.01], "Ru–Ru": [2.49, 2.6]}}, "the first cell": {"vectors, Å": [[5.414, -9.37, -8.531], [10.819, 0.0, 8.526], [-5.41, -9.365, 8.527]], "atoms, Å": [["B", -1.35, -11.7, 4.26], ["B", 12.17, -7.04, 2.13], ["B", 9.47, -11.71, 4.25], ["B", -2.71, -9.35, 8.54], ["B", 8.12, -14.04, 4.25], ["B", 5.41, -4.7, 0.01], ["Ru", 1.37, -14.83, 1.07], ["Ru", 2.72, -15.59, 3.23], ["Ru", 0.01, -12.48, 1.05], ["Ru", 1.37, -13.28, 3.19], ["Ru", 0.11, -12.54, 5.38], ["Ru", 1.48, -13.23, 7.44], ["Ru", -1.34, -10.02, 5.38], ["Ru", 0.04, -10.9, 7.45], ["Ru", -2.69, -7.79, 5.31], ["Ru", -1.25, -8.49, 7.44], ["Ru", 2.72, -17.05, 1.13], ["Ru", 4.07, -17.95, 3.21], ["Ru", 4.07, -14.83, 5.33], ["Ru", 5.39, -15.62, 7.48], ["Ru", 2.71, -12.49, 1.06], ["Ru", 4.06, -13.26, 3.19], ["Ru", 2.71, -12.48, 5.3], ["Ru", 4.05, -13.26, 7.47], ["Ru", 1.37, -10.14, 1.03], ["Ru", 2.7, -10.92, 3.19], ["Ru", 1.39, -10.12, 5.33], ["Ru", 2.72, -10.92, 7.46], ["Ru", 1.36, -10.14, 9.59], ["Ru", 2.7, -10.92, 11.73], ["Ru", 0.0, -7.8, 1.07], ["Ru", 1.37, -8.58, 3.2], ["Ru", 0.02, -7.79, 5.3], ["Ru", 1.36, -8.57, 7.46], ["Ru", 0.03, -7.78, 9.61], ["Ru", 1.36, -8.58, 11.73], ["Ru", -1.34, -5.46, 5.33], ["Ru", 0.02, -6.23, 7.46], ["Ru", 4.06, -14.82, 1.06], ["Ru", 5.4, -15.62, 3.19], ["Ru", 2.72, -12.51, -3.2], ["Ru", 4.07, -13.27, -1.07], ["Ru", 6.67, -14.87, 5.39], ["Ru", 8.12, -15.62, 7.45], ["Ru", 5.4, -12.47, 1.02], ["Ru", 6.65, -13.22, 3.11], ["Ru", 5.38, -12.47, 5.34], ["Ru", 6.74, -13.25, 7.48], ["Ru", 5.4, -12.48, 9.59], ["Ru", 6.73, -13.26, 11.72], ["Ru", 4.06, -10.16, -3.19], ["Ru", 5.41, -10.93, -1.08], ["Ru", 4.05, -10.15, 1.06], ["Ru", 5.41, -10.92, 3.19], ["Ru", 4.06, -10.14, 5.32], ["Ru", 5.4, -10.92, 7.46], ["Ru", 4.06, -10.13, 9.59], ["Ru", 5.4, -10.93, 11.72], ["Ru", 2.71, -7.82, -3.18], ["Ru", 4.06, -8.6, -1.07], ["Ru", 2.7, -7.8, 1.07], ["Ru", 4.05, -8.58, 3.2], ["Ru", 2.71, -7.8, 5.33], ["Ru", 4.07, -8.58, 7.45], ["Ru", 2.72, -7.82, 9.55], ["Ru", 4.05, -8.59, 11.71], ["Ru", 8.12, -17.2, 5.33], ["Ru", 9.49, -17.97, 7.42], ["Ru", 1.34, -5.48, 1.08], ["Ru", 2.69, -6.25, 3.24], ["Ru", 1.36, -5.45, 5.33], ["Ru", 2.71, -6.24, 7.44], ["Ru", 6.76, -14.83, 1.04], ["Ru", 8.13, -15.72, 3.12], ["Ru", -0.01, -3.13, 1.07], ["Ru", 1.35, -3.91, 3.21], ["Ru", 5.42, -12.5, -3.2], ["Ru", 6.77, -13.26, -1.08], ["Ru", 9.5, -14.84, 9.55], ["Ru", 0.0, -15.62, 3.2], ["Ru", 7.99, -12.41, 5.45], ["Ru", 9.47, -13.26, 7.48], ["Ru", 8.1, -12.49, 9.58], ["Ru", -1.33, -13.38, 3.14], ["Ru", 6.74, -10.14, 1.01], ["Ru", 8.02, -10.85, 3.12], ["Ru", 6.74, -10.12, 5.34], ["Ru", 8.11, -10.89, 7.52], ["Ru", 6.73, -10.12, 9.57], ["Ru", 8.02, -10.86, 11.66], ["Ru", 6.72, -10.14, 13.85], ["Ru", -2.73, -11.03, 7.41], ["Ru", 5.42, -7.84, -3.23], ["Ru", 6.76, -8.6, -1.07], ["Ru", 5.4, -7.84, 1.08], ["Ru", 6.75, -8.58, 3.2], ["Ru", 5.4, -7.79, 5.32], ["Ru", 6.75, -8.57, 7.46], ["Ru", 5.42, -7.8, 9.58], ["Ru", 6.76, -8.59, 11.72], ["Ru", 5.4, -7.79, 13.81], ["Ru", -4.15, -8.53, 7.39], ["Ru", 4.07, -5.5, -3.17], ["Ru", 5.42, -6.38, -1.12], ["Ru", 3.95, -5.53, 1.13], ["Ru", 5.4, -6.25, 3.21], ["Ru", 4.06, -5.46, 5.33], ["Ru", 5.42, -6.24, 7.44], ["Ru", 4.07, -5.5, 9.52], ["Ru", 5.43, -6.25, 11.7], ["Ru", 9.57, -14.91, 5.38], ["Ru", 10.85, -15.62, 7.49], ["Ru", -2.83, -12.56, 5.33], ["Ru", 3.95, -3.87, -1.11], ["Ru", 2.68, -3.14, 1.09], ["Ru", 4.05, -3.9, 3.22], ["Ru", 2.71, -3.12, 5.33], ["Ru", 4.06, -3.9, 7.45], ["Ru", 8.11, -12.49, 1.02], ["Ru", 9.59, -13.35, 3.04], ["Ru", 1.25, -0.84, 1.13], ["Ru", 2.7, -1.57, 3.22], ["Ru", 6.77, -10.16, -3.2], ["Ru", 8.12, -10.94, -1.08], ["Ru", -0.01, -17.17, 1.07], ["Ru", 6.77, -8.6, -5.32], ["Ru", 10.94, -12.54, 5.39], ["Ru", 1.37, -13.28, -1.03], ["Ru", 9.47, -10.15, 1.04], ["Ru", 10.92, -10.91, 3.12], ["Ru", 9.45, -10.05, 5.4], ["Ru", 10.83, -10.92, 7.48], ["Ru", 9.48, -10.12, 9.59], ["Ru", 0.11, -10.86, 3.13], ["Ru", 8.12, -7.82, -3.21], ["Ru", 9.45, -8.61, -1.11], ["Ru", 8.12, -7.82, 1.06], ["Ru", 9.44, -8.58, 3.2], ["Ru", 8.11, -7.81, 5.34], ["Ru", 9.47, -8.56, 7.5], ["Ru", 8.11, -7.8, 9.59], ["Ru", -1.35, -8.55, 3.19], ["Ru", 1.36, -14.84, 5.32], ["Ru", 8.13, -6.27, -1.08], ["Ru", 6.86, -5.54, 1.14], ["Ru", 8.13, -6.26, 3.24], ["Ru", 6.76, -5.46, 5.33], ["Ru", 8.1, -6.24, 7.46], ["Ru", 6.77, -5.47, 9.57], ["Ru", 8.12, -6.24, 11.72], ["Ru", 12.18, -14.83, 5.31], ["Ru", 2.72, -15.58, -1.08], ["Ru", 5.42, -3.02, 1.13], ["Ru", 6.77, -3.9, 3.22], ["Ru", 5.41, -3.13, 5.33], ["Ru", 6.77, -3.91, 7.45], ["Ru", 10.86, -12.49, 0.99], ["Ru", 12.21, -13.28, 3.17], ["Ru", -1.25, -10.19, 9.66], ["Ru", 5.42, -1.56, 3.26], ["Ru", 9.46, -10.16, -3.2], ["Ru", 10.82, -10.93, -1.09], ["Ru", 12.19, -10.16, 5.38], ["Ru", 2.71, -10.94, -1.07], ["Ru", 10.72, -7.88, 1.0], ["Ru", 12.18, -8.71, 3.26], ["Ru", 10.8, -7.82, 5.35], ["Ru", 1.35, -8.59, -1.06], ["Ru", 9.44, -5.46, 1.06], ["Ru", 10.72, -6.2, 3.27], ["Ru", 9.44, -5.45, 5.37], ["Ru", 10.81, -6.25, 7.47], ["Ru", 9.45, -5.47, 9.6], ["Ru", 0.0, -6.24, 3.2], ["Ru", 2.74, -12.46, 9.62], ["Ru", 9.46, -3.9, 3.21], ["Ru", 8.11, -3.12, 5.33], ["Ru", 9.45, -3.91, 7.47], ["Ru", 8.12, -3.13, 9.58], ["Ru", -1.33, -3.92, 3.2], ["Ru", 6.76, -0.78, 5.33], ["Ru", 8.11, -1.56, 7.45], ["Ru", 12.19, -10.17, 1.01], ["Ru", 13.53, -10.94, 3.19], ["Ru", 5.4, -17.17, 5.33], ["Ru", 12.17, -8.6, -1.09], ["Ru", 13.62, -7.88, 0.99], ["Ru", 4.08, -8.61, -5.32], ["Ru", 6.77, -14.72, 9.54], ["Ru", 13.63, -6.21, 3.25], ["Ru", 12.16, -5.46, 5.34], ["Ru", 2.68, -6.27, -1.07], ["Ru", 10.8, -3.13, 5.33], ["Ru", 1.33, -3.91, -1.03], ["Ru", 4.05, -10.15, 13.85], ["Ru", 10.78, -1.58, 7.45], ["Ru", 14.89, -10.16, 1.06], ["Ru", 5.4, -10.95, -5.3]]}, "run_times": ["relaxations with the learned potential PET-MAD, and not DFT, 5 runs (57 to 198 atoms): 36 to 64 s each on 4 vCPUs (AMD EPYC).", "PBEsol relaxation, in VASP, 4 runs (192 to 198 atoms): 1,286 to 4,373 s each on 32 vCPUs (AMD EPYC, Intel Xeon).", "r²SCAN single point with optical matrix elements, in VASP, 6 runs (192 to 198 atoms): 2,150 to 3,374 s each on 32 vCPUs (AMD EPYC, Intel Xeon).", "PBEsol single point with optical matrix elements, in VASP, 6 runs (192 to 198 atoms): 1,971 to 3,006 s each on 32 vCPUs (AMD EPYC, Intel Xeon).", "LDA single point with optical matrix elements, in VASP, 6 runs (192 to 198 atoms): 1,861 to 3,430 s each on 32 vCPUs (AMD EPYC, Intel Xeon)."]}